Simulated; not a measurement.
{"what": "The least recoil energy that knocks SH off a surface, as in sputtering and in the ion step of plasma atomic layer etching", "surface": "Ge(100)-(2×1), with one SH and one H on each dimer, and every SH on the same side of the row", "kick": "It's given to the group SH, led by its S, along the outward normal.", "series": "Other records change the material, its ending, the modifier, its coverage, the kicked atoms or the angle.", "method": "Born–Oppenheimer molecular dynamics in plane-wave PAW DFT, with r²SCAN in VASP, a cutoff of 400 eV and no dipole correction. It has a shifted 2×2 mesh, Gaussian smearing of 0.08 eV, whose free energy it follows, and the PAW files Ge, H and S.", "search": "The kicked atoms are given one common velocity, and the rest start still, at 0 K. Velocity Verlet moves them on VASP's forces, with no thermostat and a time step that keeps each move under about 0.1 Å. As bonds stretch, the electrons are solved again from spin-polarised starts, and a lower state is taken. A trial near the threshold then goes back to about where that state became the lower. The energy that it still gains is added to the outward motion of the kicked atoms and their ligands. A trial ends once the leading atom has turned back, or has come clear, with whatever it carries, by 2.5 Å more than the covalent radii's sum and at least 4 Å, or by 0.8 Å less once it's over the whole slab and pulled by under 0.2 eV/Å. One that does neither in 1.6 ps or 700 steps, or that nears the slab's next image, counts as not leaving. One that is clear counts as leaving if it has energy to spare. That is its kinetic energy along the normal, less the binding that remains and the numerical drift of the total energy, of which a hot molecule, or one with atoms that weren't kicked, is charged only its rise's share. The binding comes from the slab and the fragment calculated apart, each neutral and as it stands. Kicks are tried until one that takes it off and one that doesn't lie within 6%. That assumes that a stronger kick never does less, which can fail where the atom runs into others or can take them with it. Where that seemed likely, a weaker kick was tried too.", "limits": "This is one site and one direction, and counts only the first flight. What leaves is taken to be neutral, and the electrons stay in their lowest state that was found. Their total spin is free to change, which a real flight may be too quick for, and would then cost more. There are no vibrations, which would spread the threshold, and no spin–orbit coupling, which would lower it for a heavy open-shell atom. It isn't the ion energy at which sputtering begins, since an ion passes on only part of its energy, and that has to be turned outwards.", "check_against_measurements": "Three thresholds in r²SCAN were checked against electron-beam damage. A threshold's largest part is the energy to free an atom, which was checked by 24 elements' cohesive energies, without zero-point or spin–orbit terms. In r²SCAN those are a mean of 0.36 eV (6%) off, and the differences between elements 0.51 eV (25%), of which 94% have the right sign. The three thresholds meet the marks that were set beforehand, but those differences miss theirs, of 20%, so a comparison between elemental solids is rough. Its bonds to other elements weren't checked.", "slab": "Ge₅₆H₂₄S₄, over 128 Å². The slab was cut from the bulk crystal, with 7 atomic layers and an H-capped back. The lowest 2 layers and their H are held. The best arrangements from annealing with the learned potential PET-MAD-S were at most 0.01 eV lower in DFT. Its lattice is r²SCAN+rVV10's, from our DFT code. Its free atoms were relaxed in r²SCAN in VASP, to a largest force of 0.04 eV/Å.", "threshold_in_r²SCAN": {"eV": 3.24, "between_eV": [3.152, 3.325], "found": "where the spare energy vanishes, by interpolation", "the_S_leaves_just_above_it_as": "SH", "ratio_to_the_frozen_removal_energy": 1.09}, "the_kicked_atoms": {"about": "In r²SCAN, before the kick. Bonds are judged by distance, up to 1.25 times the covalent radii's sum, but none is counted between a compound's cations, and only one for an H on a non-metal. Bader's charges scatter by about 0.1 e between like atoms, and divide a bond between the host's own atoms unreliably.", "kicked_mass_Da": 33.1, "depth_of_the_S_under_the_highest_atom_Å": 0.23, "bonds_to_the_rest_Å": {"S–Ge": [2.27]}, "bonds_within_the_group_Å": {"S–H": [1.34]}, "Bader_charges_e": {"the_kicked_S": -0.37, "the_whole_group": -0.38, "mean_of_the_atoms_that_hold_it": {"Ge": 0.32}}, "the_slab's_gap_on_these_k_points_eV": 1.4}, "frozen_removal_energy": {"about": "The energy to take the kicked atoms far away with every atom frozen, theirs and the slab's, as single points on the r²SCAN structure. The slab and the free atoms are each neutral, and each the lowest that a few starting spins led to. The other methods start from r²SCAN's electronic states, and only rVV10 has long-range dispersion. Nothing relaxes, so it's more than a desorption energy.", "eV": {"r²SCAN": 2.97, "r²SCAN+rVV10": 3.1, "PBEsol": 3.27, "RPBE": 2.68, "HSE06": 3.0}, "the_methods": "agree that it costs energy", "spread_eV": 0.58, "spread_%_of_r²SCAN's": 19.7, "moments_in_r²SCAN_μB": {"free SH": 1, "the slab that is left": 1.0}}, "trials_in_r²SCAN": [{"kick_eV": 3.152, "outcome": "SH comes clear, but would fall back", "after_fs": 167, "steps_calculated": 79, "highest_rise_of_the_group's_centre_Å": 2.79, "kinetic_energy_along_the_normal_eV": 0.04, "binding_that_remains_eV": 0.12, "spare_eV": -0.1, "gained_by_changes_of_spin_state_eV": 0.03, "drift_of_the_total_energy_%_of_the_kick": 0.4}, {"kick_eV": 3.325, "outcome": "SH leaves", "after_fs": 121, "steps_calculated": 58, "highest_rise_of_the_group's_centre_Å": 2.75, "kinetic_energy_along_the_normal_eV": 0.25, "binding_that_remains_eV": 0.13, "spare_eV": 0.1, "gained_by_changes_of_spin_state_eV": 0.04, "drift_of_the_total_energy_%_of_the_kick": 0.5}, {"kick_eV": 4.461, "outcome": "SH leaves", "after_fs": 74, "steps_calculated": 39, "highest_rise_of_the_group's_centre_Å": 2.76, "kinetic_energy_along_the_normal_eV": 1.48, "binding_that_remains_eV": 0.12, "spare_eV": 1.33, "gained_by_changes_of_spin_state_eV": 0.03, "drift_of_the_total_energy_%_of_the_kick": 0.6}], "the_slowest_flight_that_left": {"about": "In r²SCAN, after the kick of 3.325 eV. The rise, the kinetic energy and the pull are along the normal, for the centre of mass of the kicked atoms with any ligands that hung on them, less any that have broken away. Their moment is that within the PAW spheres, which hold only part of it.", "columns": ["fs", "rise_Å", "kinetic_energy_eV", "the_cell's_potential_energy_eV", "pull_back_eV_per_Å", "moment_μB"], "rows": [[13.09, 0.55, 2.57, 0.74, 1.93, 0.0], [26.08, 1.01, 1.72, 1.53, 1.74, 0.0], [45.88, 1.54, 0.9, 2.28, 1.33, 0.0], [70.08, 2.03, 0.52, 2.67, 0.6, 0.42], [103.08, 2.52, 0.3, 2.89, 0.3, 0.49]], "hardest_pull_eV_per_Å": 1.94, "at_a_rise_of_Å": 0.63, "as_SH_comes_clear": {"angle_from_the_normal_deg": 21, "kinetic_energy_of_its_sideways_motion_eV": 0.04, "kinetic_energy_of_its_rotation_and_vibration_eV": 0.0, "kinetic_energy_of_the_slab_eV": 0.12, "largest_move_of_an_atom_of_the_slab_Å": 0.54}}, "tests_of_the_method": {"The frozen removal energy in r²SCAN on a Γ-centred 3×3 mesh": {"eV": 2.97, "difference_eV": 0.0, "difference_%": 0.0}}, "structure": {"about": "In Å, with atoms counted from 0.", "cell": [[11.313, 0.0, 0.0], [0.0, 11.313, 0.0], [0.0, 0.0, 25.6]], "symbols": ["Ge", "Ge", "Ge", "Ge", "Ge", "Ge", "Ge", "Ge", "Ge", "Ge", "Ge", "Ge", "Ge", "Ge", "Ge", "Ge", "Ge", "Ge", "Ge", "Ge", "Ge", "Ge", "Ge", "Ge", "Ge", "Ge", "Ge", "Ge", "Ge", "Ge", "Ge", "Ge", "Ge", "Ge", "Ge", "Ge", "Ge", "Ge", "Ge", "Ge", "Ge", "Ge", "Ge", "Ge", "Ge", "Ge", "Ge", "Ge", "Ge", "Ge", "Ge", "Ge", "Ge", "Ge", "Ge", "Ge", "H", "H", "H", "H", "H", "H", "H", "H", "H", "H", "H", "H", "H", "H", "H", "H", "S", "H", "S", "H", "H", "H", "H", "H", "S", "H", "S", "H"], "positions": [[8.485, 5.657, 2.938], [0.0, 8.485, 2.938], [8.485, 0.0, 2.938], [0.0, 2.828, 2.938], [2.828, 5.657, 2.938], [5.657, 8.485, 2.938], [2.828, 0.0, 2.938], [5.657, 2.828, 2.938], [9.899, 4.243, 4.353], [1.414, 7.071, 4.353], [9.899, 9.899, 4.353], [1.414, 1.414, 4.353], [4.243, 4.243, 4.353], [7.071, 7.071, 4.353], [4.243, 9.899, 4.353], [7.071, 1.414, 4.353], [0.025, 5.631, 5.755], [2.849, 8.465, 5.754], [11.289, 0.025, 5.762], [2.804, 2.853, 5.761], [5.631, 5.682, 5.762], [8.46, 8.51, 5.761], [5.679, 11.29, 5.755], [8.51, 2.803, 5.755], [1.413, 4.243, 7.259], [4.236, 7.076, 7.257], [1.417, 9.901, 7.087], [4.242, 1.412, 7.085], [7.073, 4.239, 7.082], [9.904, 7.07, 7.081], [7.067, 9.902, 7.257], [9.897, 1.417, 7.26], [2.819, 5.667, 8.717], [5.644, 8.495, 8.715], [2.836, 11.308, 8.464], [5.666, 2.819, 8.455], [8.496, 5.647, 8.451], [0.011, 8.476, 8.456], [8.475, 0.006, 8.715], [11.308, 2.835, 8.719], [4.312, 4.165, 9.994], [7.147, 7.0, 9.986], [4.166, 9.983, 10.039], [6.986, 1.484, 10.032], [9.828, 4.327, 10.031], [1.332, 7.149, 10.037], [9.975, 9.827, 9.99], [1.491, 1.342, 10.005], [6.208, 5.109, 11.245], [9.005, 7.97, 11.257], [5.128, 0.529, 11.312], [7.977, 3.335, 11.287], [10.785, 6.186, 11.308], [2.299, 9.013, 11.297], [0.518, 10.796, 11.271], [3.346, 2.314, 11.28], [7.637, 4.81, 2.006], [9.333, 6.506, 2.008], [0.85, 9.334, 2.009], [10.465, 7.64, 2.005], [7.641, 10.466, 2.0], [9.332, 0.846, 2.002], [10.468, 1.982, 2.001], [0.847, 3.673, 2.001], [1.982, 4.81, 2.002], [3.674, 6.502, 2.0], [4.812, 7.638, 2.001], [6.503, 9.33, 2.001], [1.98, 10.467, 2.006], [3.677, 0.849, 2.008], [4.809, 1.98, 2.006], [6.505, 3.678, 2.008], [5.782, 5.576, 13.425], [4.919, 6.571, 13.156], [8.388, 8.731, 13.282], [7.779, 7.581, 13.631], [5.501, 0.163, 12.764], [8.316, 2.997, 12.755], [11.143, 5.825, 12.765], [2.664, 8.645, 12.753], [11.267, 0.209, 13.318], [10.636, 10.382, 13.653], [2.653, 2.958, 13.314], [3.705, 3.782, 13.495]], "held_atoms": [0, 1, 2, 3, 4, 5, 6, 7, 8, 9, 10, 11, 12, 13, 14, 15, 56, 57, 58, 59, 60, 61, 62, 63, 64, 65, 66, 67, 68, 69, 70, 71], "kicked_atoms": [72, 73], "direction_of_the_kick": [0, 0, 1], "moves_of_over_0.2_Å_by_the_end_of_the_trial_at_3.325_eV": {"Ge 48": [-0.04, 0.04, 0.34], "S 72": [0.3, -0.3, 2.74], "H 73": [0.18, -0.38, 2.93], "H 75": [0.47, -0.12, 0.23], "H 83": [0.16, -0.3, 0.2]}}, "run_times": ["r²SCAN relaxation in VASP (84 atoms): 455 s on 32 vCPUs (AMD EPYC).", "single point in VASP (r²SCAN), 7 runs (82 to 84 atoms): 89 to 569 s each on 32 vCPUs (AMD EPYC, Intel Xeon).", "single points of a free atom or molecule in VASP, in several spin states (r²SCAN), 4 runs (2 atoms): 37 to 122 s each on 16 vCPUs (AMD EPYC, Intel Xeon).", "a leg of a r²SCAN trajectory in VASP, 3 runs (84 atoms): 3,086 to 4,055 s each on 32 vCPUs (AMD EPYC, Intel Xeon).", "single points in VASP (r²SCAN, r²SCAN+rVV10, PBEsol, RPBE), 2 runs (82 to 84 atoms): 231 to 473 s each on 32 vCPUs (AMD EPYC).", "single points of a free atom or molecule in VASP, in several spin states (r²SCAN, r²SCAN+rVV10, PBEsol, RPBE) (2 atoms): 52 s on 16 vCPUs (AMD EPYC).", "r²SCAN single point in VASP, with Bader's charges by critic2 (84 atoms): 149 s on 32 vCPUs (AMD EPYC).", "single points in VASP (r²SCAN, HSE06), 2 runs (82 to 84 atoms): 878 to 1,574 s each on 32 vCPUs (AMD EPYC, Intel Xeon).", "single points of a free atom or molecule in VASP, in several spin states (r²SCAN, HSE06) (2 atoms): 83 s on 16 vCPUs (AMD EPYC)."]}